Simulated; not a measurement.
{"fragment": "SiH2CH3", "formula": "SiCH5", "covered_by": "Si*, 20 in the cell, or 12.6 a nm²", "face": "MnP-type RhSi(011)", "about": "Part of a network of reactions for the thermal atomic layer deposition of RhSi on itself. The slab was cut from the crystal at rev-vdW-DF2's lattice (a = 5.570, b = 3.107, c = 6.393 Å), and is 7.0 Å thick, with its lowest 50% of atoms held and Si outermost. In rev-vdW-DF2 it had the lowest surface energy of 38 endings of 9 low-index faces that aren't polar, each in its smallest cell, at chemical potentials midway between those of the film's equilibria with its two neighbouring solids. In rev-vdW-DF2's tests of this slab with Cl, CO and an adatom, a finer k-mesh than the energies' moved an energy of adsorption by up to 0.02 eV (1.2%), and more held layers by 0.05 eV (3.8%), where the percentages are of those energies' mean size. The film is taken to be this form of the crystal, though it may grow in another, or be amorphous.", "method": "Plane-wave PAW DFT in our DFT code. rev-vdW-DF2 made the structures and vibrations, from starts that learned potentials proposed, and r²SCAN+rVV10, optB88-vdW and RPBE are single points on those structures. optB88-vdW is close kin to rev-vdW-DF2, so their agreement shows little. RPBE has no dispersion, so it binds large fragments too weakly, to the slab and to each other. A star marks what is adsorbed. Energies are electronic, with no zero-point energy unless they say so. PET-MAD ran with D3 dispersion. The slab is Rh48Si48, with its lowest 48 atoms held, in a cell of 1.58 nm² by 27.5 Å, with a dipole correction. Its k-mesh is 2×2 shifted for structures and 2×2 shifted for energies, which are extrapolated from a Gaussian smearing of 0.2 eV. Each energy had a search for lower electronic states. rev-vdW-DF2's also tested for a magnet, and the other methods have spin only where it found one. In a bond or a structure the slab's atoms are marked (s) and the layer's (l), and z is from the slab's highest atom under the layer alone. Atoms count as bonded within 1.22 times the sum of their covalent radii plus 0.1 Å, and hollows of different stacking aren't told apart. Wavenumbers are with the slab held still, so by the reduced mass the stretch of a bond to one of its atoms is too low, by up to about half where that atom is much the lighter. The layer is held still too, so the stretch of a heavy atom's bond to one of its light atoms can be several times too low. The layer serves as the surface. Its atoms stay near their places in the lowest arrangement found in which all touch the slab, and none of the slab's moves by over about 1.8 Å. Each energy is taken against that layer alone. Whatever the equation names is added to the whole layer. Whether such a layer would form, or last at a process's temperature, isn't tested here.", "the_layer_alone_in_rev-vdW-DF2": {"copies_by_their_bonds": {"Si to 2 Rh and 1 Si": 8, "Si to 1 Rh and 1 Si": 7, "Si to 1 Si": 3, "Si to 2 Rh": 1, "Si to 1 Rh and 2 Si": 1}, "contacts_of_bonding_length_between_copies": {"Si–Si": 27}}, "known_errors": ["Against 9 binding energies of H, O and small molecules on Ru, Rh and Ir, derived from measurements, the mean absolute error was 0.33 eV (29% of the mean size) in rev-vdW-DF2, 0.49 (43%) in r²SCAN+rVV10, 0.33 (29%) in optB88-vdW and 0.29 (25%) in RPBE. In rev-vdW-DF2, all of them were too strong. RPBE's error is mostly that of NH₃ and two alkanes, which it binds too weakly or not at all. In rev-vdW-DF2, 7 differences between them of over 0.2 eV (0.61 on average) were 25% off, and 100% had the right sign. So rev-vdW-DF2 missed our pass mark (0.2 eV and 25%, with differences under 50% off and 85% right in sign). Trends between faces are barely tested. No measured case had a halogen, a precursor or a large ligand, or was on Mo or a compound.", "That check is of clean faces. Among spectators only two values were checked, water's binding among O on Ru and CO's barrier to burning among O on Rh (with 0.44 of a layer, against the measured 0.5), and the mean absolute error was 0.18 eV (20% of the mean size) in rev-vdW-DF2, 0.33 (37%) in r²SCAN+rVV10, 0.18 (21%) in optB88-vdW and 0.27 (30%) in RPBE. These are too few for a pass.", "A lower arrangement may exist. A fragment that is no step's reactant has seldom had such a start.", "Of 161 random states and tops on covered faces, a search twice as long from another seed found one lower by over 0.1 eV for 29 (18%), by 1.12 eV at most, and only a higher one for 25. It found one for 1 of the 2 that had none.", "In 14 random cases with no spin in the narrower cells, VASP's r²SCAN+rVV10 gave the saddles' heights over their two ends within 0.008 eV of this program's on average (1.0% of their mean size), and 0.04 eV at worst."], "search": "The learned potential PET-MAD relaxed 40 starts, and then 16 changes to the lowest. Another learned potential relaxed the lowest again, with more starts. DFT relaxed 4 of the proposed structures.", "reaction": "CH4(g) + SiH4(g) → SiH2CH3* + 1.5 H2(g)", "its_energy_eV": {"covered": {"rev-vdW-DF2": -0.51, "r²SCAN+rVV10": -0.57, "optB88-vdW": -0.55, "RPBE": 0.04, "range": "0.61 eV, 146% of their mean size (0.06 eV without RPBE)", "signs": "differ, but only by RPBE's"}, "clean": {"rev-vdW-DF2": -1.03, "r²SCAN+rVV10": -1.14, "optB88-vdW": -0.93, "RPBE": -0.24}}, "rise_from_the_clean_face_eV": {"rev-vdW-DF2": 0.52, "r²SCAN+rVV10": 0.56, "optB88-vdW": 0.38, "RPBE": 0.28, "range": "0.28 eV, 64% of their mean size (0.18 eV without RPBE)", "signs": "agree"}, "in_rev-vdW-DF2": {"bonded": "Si to 1 Si", "bonded_on_the_clean_face": "Si to 2 Rh; H to 1 Rh", "bonds_to_the_slab_Å": {"Si5–Si(l)": [2.36]}, "own_bonds_Å": {"C1–H2": 1.1, "C1–H3": 1.1, "C1–H4": 1.1, "C1–Si5": 1.88, "Si5–H6": 1.5, "Si5–H7": 1.5}, "bader_charge_e": 0.16, "bader_charges_e": {"C1": -0.72, "H2": 0.01, "H3": 0.02, "H4": 0.02, "Si5": 2.12, "H6": -0.65, "H7": -0.65}, "work_function_eV": {"the_layer_alone": 4.66, "with_it": 4.5}, "wavenumbers_cm-1": "41 54 69 140 158 276 405 579 650 685 831 861 898 1233 1402 1405 2117 2133 2935 3013 3020", "structure_Å": "C1 0.00 0.00 4.44; H2 -0.52 0.72 3.79; H3 -0.01 0.39 5.47; H4 -0.57 -0.94 4.43; Si5 1.76 -0.28 3.85; H6 2.53 1.01 3.79; H7 2.49 -1.23 4.74; Si(l) 1.75 -1.20 1.67"}, "run_times": ["a search for a fragment's layers with the learned potential PET-MAD (132 atoms): 6,828 s on 16 vCPUs (AMD EPYC).", "anneals by molecular dynamics, and relaxations with a learned potential, and not DFT (116 atoms): 104 s on one shared H100.", "relaxations with a learned potential, and not DFT, 2 runs (116 to 123 atoms): 1 to 11 s each on one shared H100.", "rev-vdW-DF2 relaxation of a slab in our DFT code, 8 runs (116 to 123 atoms): 104 to 1,023 s each on 16 vCPUs (AMD EPYC, Intel Xeon).", "rev-vdW-DF2 single point on a slab in our DFT code, with a search for lower electronic states, 4 runs (116 to 123 atoms): 54 to 965 s each on 16 vCPUs (AMD EPYC, Intel Xeon).", "a search for a fragment's poses with the learned potential PET-MAD (123 atoms): 337 s on 16 vCPUs (Intel Xeon).", "r²SCAN+rVV10 single point on a slab in our DFT code, with a search for lower electronic states, 2 runs (116 to 123 atoms): 153 to 293 s each on 16 vCPUs (AMD EPYC, Intel Xeon).", "optB88-vdW single point on a slab in our DFT code, with a search for lower electronic states, 2 runs (116 to 123 atoms): 93 to 109 s each on 16 vCPUs (Intel Xeon).", "RPBE single point on a slab in our DFT code, with a search for lower electronic states, 2 runs (116 to 123 atoms): 56 to 71 s each on 16 vCPUs (Intel Xeon).", "rev-vdW-DF2 force constants of an adsorbate by finite differences in our DFT code, 2 runs (123 atoms): 523 to 1,997 s each on 16 vCPUs (Intel Xeon)."]}